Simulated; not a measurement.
{"formula": "C6H6Cl2KNO3S", "space_group": "P2_1/c", "property": "band gap", "method": {"name": "HSE06, without phonons or spin–orbit coupling, but for the values that name the coupling", "program": "dft", "known_error": "In our tests on crystals other than halides to which it gave 4 to 6 eV, HSE06 missed 14 measured band gaps by 0.4 eV on average, nearly always too narrow, and 28 edges of absorption by as much, either way."}, "notes": ["Coordinates of k are in the reciprocal axes of the conventional cell."], "values": {"band_gap_eV": 4.4, "gap_type": "indirect", "valence_top_at": "zone-boundary point k = (0.5, 0, −0.5)", "conduction_bottom_at": "Γ", "least_direct_gap_eV": 4.49, "least_direct_gap_at": "zone-boundary point k = (0.5, 0, 0)", "band_gap_with_spin_orbit_eV": 4.4}, "structure": {"cell": {"a": 15.338, "b": 9.75, "c": 6.674, "beta": 100.08}, "sites": [["K", "4e", 0.0615, 0.1112, 0.3766], ["C", "4e", 0.2687, 0.055, 0.8824], ["C", "4e", 0.3046, 0.5595, 0.3019], ["C", "4e", 0.3149, 0.1779, 0.9104], ["C", "4e", 0.3881, 0.551, 0.2501], ["C", "4e", 0.3989, 0.1867, 0.8603], ["C", "4e", 0.4347, 0.0719, 0.7824], ["O", "4e", 0.0516, 0.7001, 0.8651], ["O", "4e", 0.0995, 0.0045, 0.7707], ["O", "4e", 0.1476, 0.1701, 0.0486], ["N", "4e", 0.1631, 0.5903, 0.5964], ["H", "4e", 0.0786, 0.6653, 0.7533], ["H", "4e", 0.0981, 0.7568, 0.9427], ["H", "4e", 0.2683, 0.6554, 0.2826], ["H", "4e", 0.2856, 0.2662, 0.971], ["H", "4e", 0.4174, 0.6395, 0.1901], ["H", "4e", 0.4358, 0.2182, 0.3818], ["S", "4e", 0.1629, 0.0404, 0.9518], ["Cl", "4e", 0.2407, 0.5647, 0.8216], ["Cl", "4e", 0.4586, 0.5804, 0.7703]], "relaxed_in": "r²SCAN+rVV10", "starting_structure": "a measured one from the Crystallography Open Database"}, "ground_state": {"method": "r²SCAN+rVV10", "program": "dft", "energy_above_hull_meV_per_atom": 356, "band_gap_eV": 3.41, "magnetic_order": "none"}, "notes_on_the_results": {"notes": ["Spin–orbit coupling doesn't change the gap in r²SCAN on this structure, and so is taken not to change HSE06's.", "The remaining notes are on the crystal's structure and ground state.", "Its volume ends 6% smaller than in the measured structure from which it began. The calculation leaves out thermal and zero-point expansion."]}, "run_times": {"this_property": ["HSE06 single point with band energies (80 atoms, 6 k-points, bands at 6 k-points): 45 s on 32 vCPUs (AMD EPYC).", "r²SCAN single point, 2 runs (80 atoms): 9 s (12 k-points) and 19 s (40 k-points) on 16 vCPUs (AMD EPYC).", "r²SCAN single point with band energies, 2 runs (80 atoms, 12 k-points): 24 s (bands at 25 k-points) and 35 s (bands at 46 k-points) on 16 vCPUs (AMD EPYC).", "r²SCAN+SOC single point with band energies (80 atoms, 12 k-points, with a search for the band edges over many further k-points): 47 s on 16 vCPUs (AMD EPYC).", "Together these used 60 vCPU-minutes.", "Of these, the runs added for a study of the band edges with spin–orbit coupling (methods run: r²SCAN, r²SCAN+SOC) used 36 vCPU-minutes.", "A calculation may also rest on runs that weren't added for it."]}}